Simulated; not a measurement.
{"property": "how strain changes a hop's barrier", "host": "wurtzite BeO", "formula": "BeO", "defect": "an interstitial Ca", "symbol": "Ca_i", "method": "Plane-wave PAW DFT, in a supercell of 224 sites with one k-point away from Γ, Gaussian smearing of 0.01 eV and no symmetry, at 0 K and without vibrations, dispersion or spin–orbit coupling. The starts are the lowest form and the highest saddle of the lowest path for long-range travel that a search with elastic bands had found in r²SCAN, without strain and with an older build. r²SCAN relaxed the atoms to 0.005 eV/Å without strain, and to 0.01 at each strain of the series. The saddle, to twice those forces, came from a minimum-mode search that tested its curvature and order once but not its ends, and was mostly followed by relaxations across that mode and our own Newton steps along it. HSE06 and PBEsol each moved the atoms again, without strain. Each method has its own lattice and elastic constants, and its cutoff's middle is 570 eV in r²SCAN, 510 eV in HSE06 and 510 eV in PBEsol. Each relaxed cell was searched for lower electronic states. A strained one starts from the unstrained structure and magnetic order, so another form may come lower under strain. Dipoles come from the stress less the perfect supercell's, averaged over the defect's own symmetry. Charged formation energies have Kumagai and Oba's correction, with r²SCAN's static permittivity and its slope in the strain. Their dipoles take the band edge's own slope, in place of the program's estimated offset. A barrier is a plain difference of energies.", "known_error": "This kind missed its check against measurements. The main methods missed five measured migration volumes, all small, by 93% of their mean size on average. Only one was in a host with a gap, germanium, where r²SCAN has the right sign but over twice the size. No saddle's anisotropy was checked. A migration volume can depend on the supercell's size, mostly in oxides and Ge. In r²SCAN a larger supercell changed 13 of 77 migration volumes by over 10% and 0.5 Å³, with a median of 19% among those. Ten of them were among the 32 in oxides, and two among the five in Ge.", "definitions": "Strain and stress are positive in tension. The conventional cell's a lies along x and its b in the plane of x and y, and tensors are listed as xx, yy, zz, yz, xz and xy. The elastic dipole is minus the formation energy's slope in the strain, with the atoms' chemical potentials fixed. The relaxation volume is that energy's slope in the pressure, where 1 Å³ is 6.24 meV/GPa. It's the crystal's change of volume at a fixed number of sites. An atom's listed neighbours are only its nearest, and may leave out bonds that are over about a tenth longer. A charged defect's values depend on where its electrons go, and have the Fermi level tied to the valence band's top unless they name the conduction band. Where a strain splits either edge, dipoles and slopes take its mean. The barrier is the saddle's energy over the lowest form's, which needn't lie beside it, and leaves out the defect's formation. The migration dipole is the saddle's less the mean over the lowest form's orientations, and a positive migration volume means that pressure raises the barrier. Under biaxial strain the crystal is a film on the named plane with a free face, and under uniaxial stress a bar along the named direction with free sides, both by linear elasticity. Slopes are for the printed orientation under each equivalent plane or direction. The series takes at each sign the one that lowers the energy most, as if the defect could turn, and does so for the form and the saddle separately, so it gives the easiest copy of this hop, which needn't be enough for long-range travel. The barrier's slopes hold only while a strain splits the lowest form's orientations by less than kT.", "notes": ["In its lowest form the added Ca has taken a site of Be, and the lattice nearby has made room for the Be that it ousted.", "In the search its energy depended noticeably on the supercell's size.", "This charge needn't be the stable one at a given Fermi level.", "The series changes the barrier by more than the margin at which the search met another form and another path's top. No such rival was strained, so at the larger strains this needn't be the barrier to travel.", "Without strain, one such path runs only within one plane, or any equivalent one, and the search found none as low that spreads further.", "The series has no value for the saddle at a biaxial strain of +2%, since the search left this saddle."], "host_crystal": {"space_group": "P6_3mc", "a_b_c_Å": {"r²SCAN": [2.691, 2.691, 4.371], "HSE06": [2.684, 2.684, 4.357], "PBEsol": [2.692, 2.692, 4.371]}, "volume_per_atom_Å3": {"r²SCAN": 6.85, "HSE06": 6.8, "PBEsol": 6.86}, "bulk_modulus_GPa": {"r²SCAN": 225, "HSE06": 228, "PBEsol": 217}, "elastic_constants_in_r²SCAN_GPa": {"C11": 462, "C12": 125, "C13": 87, "C33": 501, "C44": 149, "C66": 168}, "band_gap_eV": {"r²SCAN": 8.56, "HSE06": 9.65, "PBEsol": 7.52}, "gap_under_pressure_meV_per_GPa": {"r²SCAN": 49.3, "HSE06": 50.0, "PBEsol": 48.1}}, "lowest_form": {"charge": 2, "net_spin_μB": 0, "structure_in_r²SCAN": {"point_group_within_0.1_Å": "1", "in_words": "One Ca has 4 O at 2.05 to 2.08 Å, 1 O at 2.57 Å and 12 Be at 2.73 to 2.88 Å, and lies on a site of Be, which in the perfect crystal has 4 neighbours at a mean 1.65 Å. One Be lies between the sites, with 4 O at 1.54 to 1.75 Å. One Be lies between the sites, with 4 O at 1.52 to 1.71 Å and 2 Be at 2.00 to 2.04 Å. A site of Be, which in the perfect crystal has 4 neighbours at a mean 1.65 Å, is empty, with 4 O at 1.57 to 1.81 Å from its middle. The host's other largest moves are O by 0.57 Å, O by 0.38 Å, O by 0.37 Å and O by 0.34 Å.", "nearest_atoms_Å": ["Ca -0.75 -2.75 1.58", "Be 0.71 1.03 -1.40", "Be -0.56 0.70 0.36", "O 0.58 1.16 1.27", "O 2.00 1.83 -1.16", "O -0.73 1.70 -1.01", "O 0.63 -0.54 -1.19", "O -0.71 -0.79 0.86", "O -2.05 1.13 1.05", "O 0.61 1.03 -3.15", "Be -0.71 2.02 1.85", "Be -2.26 1.03 -0.70", "O -2.40 -3.83 0.99", "O 0.90 -3.81 0.99", "O -0.74 -2.87 3.63", "Be 0.72 -0.41 1.72", "Be -0.76 -1.28 -0.73", "Be -2.16 -0.41 1.65", "O -0.75 -2.87 -0.99", "Be -2.20 -3.71 -0.59"]}, "Bader_charges_and_volumes_in_r²SCAN": "Ca +1.49 e and 10.0 Å³; Be +1.75 e and 1.3 Å³; Be +1.75 e and 1.3 Å³; the perfect host's Be +1.76 e and 1.4 Å³; the perfect host's O -1.76 e and 12.3 Å³", "elastic_dipole_eV": {"r²SCAN": [28.0, 30.2, 41.1, 1.9, 1.1, 0.6], "HSE06": [28.5, 30.4, 40.8, 1.9, 1.1, 0.6], "PBEsol": [26.7, 28.6, 39.4, 1.4, 1.1, 0.6]}, "relaxation_volume_Å3": {"r²SCAN": 23.6, "HSE06": 23.4, "PBEsol": 23.3}, "relaxation_volume_with_the_Fermi_level_at_the_conduction_band_Å3": {"r²SCAN": 39.4, "HSE06": 39.4, "PBEsol": 38.7}}, "saddle": {"charge": 2, "net_spin_μB": 0, "structure_in_r²SCAN": {"point_group_within_0.1_Å": "1", "in_words": "One Ca lies between the sites, with 5 O at 1.92 to 2.18 Å, 5 Be at 2.18 to 2.36 Å, 1 O at 2.50 Å and 1 Be at 2.69 Å. One Be lies between the sites, with 4 O at 1.54 to 1.76 Å, 1 Be at 2.02 Å and 1 Ca at 2.18 Å. A site of Be, which in the perfect crystal has 4 neighbours at a mean 1.65 Å, is empty, with 3 O at 1.64 to 1.85 Å and 1 O at 2.34 Å from its middle. The host's other largest moves are O by 0.70 Å, Be by 0.49 Å, Be by 0.37 Å and Be by 0.33 Å.", "nearest_atoms_Å": ["Be -0.05 -0.37 -1.04", "Ca 0.07 0.65 0.88", "O -0.02 -0.29 -2.58", "O -0.01 -1.80 -0.47", "O -1.43 0.51 -0.60", "O 1.43 0.52 -0.66", "O -0.03 -0.37 2.51", "Be -0.02 -2.05 -2.16", "O 1.33 2.00 1.94", "O -1.37 2.01 1.80", "Be 1.46 0.47 2.69", "Be -1.49 2.17 0.06", "Be 1.43 2.15 -0.31", "Be -1.49 0.42 2.65", "O -0.02 2.79 -0.42", "Be 0.00 2.85 2.42"]}, "Bader_charges_and_volumes_in_r²SCAN": "Ca +1.38 e and 8.9 Å³; Be +1.74 e and 1.3 Å³", "elastic_dipole_eV": {"r²SCAN": [22.1, 20.5, 56.7, -3.2, -0.9, 0.0], "HSE06": [22.3, 20.6, 56.3, -3.2, -0.9, 0.0], "PBEsol": [21.1, 19.5, 54.2, -2.9, -0.8, 0.0]}, "relaxation_volume_Å3": {"r²SCAN": 23.6, "HSE06": 23.3, "PBEsol": 23.3}, "relaxation_volume_with_the_Fermi_level_at_the_conduction_band_Å3": {"r²SCAN": 39.4, "HSE06": 39.3, "PBEsol": 38.7}}, "hop": {"largest_moves_between_its_ends": "Be by (1.4, -0.7, 0.0) Å, Ca by (-0.7, -1.1, -0.5) Å and Be by (0.0, 0.0, 1.1) Å", "barrier_eV": {"r²SCAN": 1.93, "HSE06": 2.01, "PBEsol": 1.81}, "migration_dipole_eV": {"r²SCAN": [-7.0, -8.7, 15.6, -3.2, -0.9, 0.0], "HSE06": [-7.2, -8.8, 15.4, -3.2, -0.9, 0.0], "PBEsol": [-6.6, -8.2, 14.9, -2.9, -0.8, 0.0]}, "migration_volume_Å3": {"r²SCAN": 0.0, "HSE06": -0.1, "PBEsol": 0.0}, "slopes_of_the_barrier": {"meV_per_%_of_biaxial_strain": {"(0 0 1)": {"r²SCAN": 211, "HSE06": 216, "PBEsol": 203}}, "meV_per_%_of_strain_under_uniaxial_stress": {"[1 0 0]": {"r²SCAN": 70, "HSE06": 70, "PBEsol": 65}, "[1 1 0], [0 1 0]": {"r²SCAN": 85, "HSE06": 86, "PBEsol": 81}}}, "classical_rates_with_an_assumed_prefactor_of_1e13_per_s": {"at_400_°C": {"log10_of_hops_per_s": {"r²SCAN": -1.5, "HSE06": -2.0, "PBEsol": -0.5}, "factor_at_1_GPa_of_pressure": {"r²SCAN": 1.0, "HSE06": 1.0, "PBEsol": 1.0}, "range_of_the_methods_in_decades": 1.5}}}, "agreement_of_the_methods": "Each of the defect's volumes and slopes has 3 methods. Of the 7 that aren't close to zero, they agree on every sign, and their range is a median 2% of the largest size.", "series_in_r²SCAN": {"hydrostatic_pressure": {"volume_change_%": [-1.5, 0.0, 1.5], "pressure_GPa": [3.47, 0.0, -3.27], "lowest_form": {"mean_distance_from_Ca_to_its_4_nearest_O_Å": [2.053, 2.062, 2.071]}, "saddle": {"mean_distance_from_Ca_to_its_4_nearest_O_Å": [2.049, 2.057, 2.064]}, "barrier_eV": [1.931, 1.931, 1.933]}, "biaxial_strain_on_(0 0 1)": {"strain_%": [-2.0, -1.0, 0.0, 1.0, 2.0], "stress_GPa": [-12.19, -5.82, 0.0, 5.32, 10.16], "volume_change_per_unit_strain": 1.65, "lowest_form": {"mean_distance_from_Ca_to_its_4_nearest_O_Å": [2.041, 2.051, 2.062, 2.073, 2.086]}, "saddle": {"mean_distance_from_Ca_to_its_4_nearest_O_Å": [2.053, 2.055, 2.057, 2.06, null]}, "barrier_eV": [1.471, 1.71, 1.931, 2.13, null]}, "uniaxial_stress_along_[1 0 0]_unless_another_is_named": {"strain_%": [-1.0, 0.0, 1.0], "stress_GPa": [-4.33, 0.0, 4.08], "volume_change_per_unit_strain": 0.62, "lowest_form": {"direction": ["[1 0 0]", null, "[1 1 0]"], "mean_distance_from_Ca_to_its_4_nearest_O_Å": [2.059, 2.062, 2.067]}, "saddle": {"direction": ["[1 1 0]", null, "[1 0 0]"], "mean_distance_from_Ca_to_its_4_nearest_O_Å": [2.056, 2.057, 2.06]}, "barrier_eV": [1.861, 1.931, 2.014]}}, "run_times": ["r²SCAN relaxation and search for lower states of the perfect supercell, in the DFT code (224 atoms): 176 s on 8 vCPUs (AMD EPYC).", "r²SCAN relaxation and search for lower states, in the DFT code (225 atoms): 149 s on 8 vCPUs (AMD EPYC 9755).", "r²SCAN relaxations and searches for lower states under strain of the perfect supercell, in the DFT code, 4 runs (224 atoms): 253 to 613 s each on 8 vCPUs (AMD EPYC).", "r²SCAN relaxations and searches for lower states under strain, in the DFT code (225 atoms): 1,029 s on 8 vCPUs (AMD EPYC 9755).", "r²SCAN saddle search and search for lower states, in the DFT code (225 atoms): 604 s on 8 vCPUs (AMD EPYC 9755).", "r²SCAN saddle searches and searches for lower states under strain, in the DFT code (225 atoms): 2,121 s on 8 vCPUs (AMD EPYC 9755).", "HSE06 relaxation and search for lower states of the perfect supercell, in the DFT code (224 atoms): 24 s on one H200.", "HSE06 relaxation and search for lower states, in the DFT code (225 atoms): 27 s on one H100.", "HSE06 saddle search and search for lower states, in the DFT code (225 atoms): 32 s on one H100.", "PBEsol relaxation and search for lower states of the perfect supercell, in the DFT code (224 atoms): 72 s on 8 vCPUs (AMD EPYC).", "PBEsol relaxation and search for lower states, in the DFT code (225 atoms): 88 s on 8 vCPUs (AMD EPYC 9755).", "PBEsol saddle search and search for lower states, in the DFT code (225 atoms): 141 s on 8 vCPUs (AMD EPYC 9755)."]}